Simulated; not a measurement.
{"material": "amorphous SiO₂/largely crystalline HfO₂ with an oxide layer of 75% Ti and 25% Pr", "family": "dipole layers between amorphous silica and largely crystalline hafnia", "design": {"dopant": "Ti", "codopant": "Pr", "share": 25}, "added_cations_1e14_per_cm2": {"Pr": 1.81, "Ti": 5.44}, "method": "Learned potentials made this structure. NEP89 quenched the two films, and PET-MAD relaxed them, and then, with every mass set to 25 u, melted the middle of the stack at 5000 K, held it at 3200 K for 4.5 ps, cooled it to 1400 K in 9 ps and then to 100 K, and relaxed it. r²SCAN in our DFT code at 500 eV (PAW, Γ point, dipole correction) then relaxed it for up to 12 steps, towards 0.12 eV/Å. Atoms tagged 0 stayed where the potentials put them, and those tagged 2 moved as one body. The undoped stacks' and crystalline oxides' values were calculated beforehand in our DFT code, with the same PAW files. A threshold shift is the vacuum step of a blank, which is the same stack with a layer of HfO₂, less this stack's. The learned potential is poor for open 4f shells, so it melted La in place of Pr, and only the DFT relaxation tells the two apart. There Pr is trivalent, with its 4f electrons held in the core, so their levels are left out of the gap.", "check_against_measurements": "This method missed its check: for six elements, differences between mean shifts were 0.32 V off, where 0.25 was allowed and predicting no change gives 0.44. That supports a large change's direction, and not its size. The other quantities are unchecked. No measured shift was compared for Pr. Measured with Ti alone, in other stacks: about +0.25 V for 1 nm of its oxide (Maeng et al., Applied Physics Letters 96, 082905, 2010).", "limits": "There is no silicon channel, gate metal or fixed charge, and the layer was put at the interface by hand. The potentials have no explicit long-range electrostatics. PET-MAD's energies favour large dipoles more than r²SCAN's do, so it probably exaggerates differences between layers. The slab's free faces can set its gap. The melt's height is fixed by an assumed volume for each oxide, which the added thickness mostly repeats.", "note": "This is one small glass. Its step scatters from glass to glass by 0.6 to 1.2 V, depending on the layer, so only the mean of many is a prediction. A state's shares are as our DFT code divides it among the atoms, and another division would give other shares.", "caution": "Some of these results are doubtful; see the notes after them.", "zero_of_the_shifts": "The blank only adds HfO₂ to HfO₂, which should shift nothing, yet its vacuum step lies 0.26 ± 0.05 V from that of the stack with no layer, for an unknown cause. So the zero of these shifts is unsure by about that much, and those from the blank were mostly more negative than the measured ones. This layer's mean shift is negative from the blank and positive from the stack with no layer, so the calculation doesn't show which way it moves a threshold.", "threshold_shift_of_all_cells_V": {"mean": -0.144, "standard_error": 0.068, "cells": 127, "mean_from_the_stack_with_no_layer": 0.122}, "r2SCAN": {"vacuum_step_hafnia_less_silica_eV": -1.479, "slab_gap_eV": 3.319, "highest_filled_state_shares": {"O": 0.94, "Si": 0.0, "Hf": 0.05, "Pr": 0.0, "Ti": 0.01}, "lowest_empty_state_shares": {"O": 0.2, "Si": 0.0, "Hf": 0.05, "Pr": 0.0, "Ti": 0.74}, "threshold_shift_V": 0.711, "largest_force_left_eV_per_angstrom": 0.3, "dopants": {"Pr": {"effective_coordination_number": 5.08, "oxygen_bond_angstrom": 2.389, "share_of_its_oxygens_on_Si": 0.3, "share_of_its_oxygens_on_Hf": 0.9}, "Ti": {"effective_coordination_number": 4.29, "oxygen_bond_angstrom": 1.879, "share_of_its_oxygens_on_Si": 0.24, "share_of_its_oxygens_on_Hf": 0.76}}, "Si_O_Si_bridges": 41, "oxygens_on_one_Si": 14, "O_O_bonds": 0}, "structure_from_the_learned_potentials": {"cell_angstrom": [10.5, 10.5, 29.0], "elements": "O Si Si O O Si Si O O Si O O O O O O Si Si O O O O O Si O O O O O Si O O Si Si Si O O O O O Si O Si O O Si O Si O O O O O O Si Si Si O Si O Si O O O O O Si Si Si O O O O O Hf O O O O O Hf O Hf O Hf O O O O Hf O O O O O Hf O Hf Hf O Hf O O Hf Hf O O O O Hf O O Hf O O Hf Hf O Hf Hf O Hf Hf O O O Hf O O O O Hf O Hf O O Hf Hf O O O O O O Pr O O O Pr O Ti O O O Ti Ti O Ti O O O Ti O O O O Ti", "tags": "10001001011011011111001100001111101001110010110010011001110010110010011122221221212122121122222112222121121211221221121211111121211221122211111111111111111111111111111", "positions_angstrom": [[9.87, 3.123, 12.891], [0.858, 0.258, 6.541], [0.683, 7.931, 6.193], [0.767, 7.976, 7.824], [6.195, 1.058, 16.144], [5.648, 7.048, 6.448], [1.409, 3.101, 6.606], [4.774, 6.37, 12.434], [6.904, 7.275, 5.396], [3.787, 2.987, 11.907], [0.322, 8.52, 12.413], [8.52, 2.298, 8.069], [5.19, 3.791, 11.804], [4.264, 1.623, 12.711], [2.857, 6.079, 7.913], [2.723, 3.84, 12.781], [0.941, 8.327, 13.916], [7.647, 10.472, 12.881], [8.654, 7.622, 11.351], [1.892, 9.364, 10.158], [10.346, 3.455, 6.348], [1.143, 9.414, 5.659], [9.507, 5.128, 11.285], [9.648, 8.924, 11.353], [4.306, 6.373, 5.792], [8.108, 4.556, 6.847], [7.948, 8.412, 7.48], [8.141, 2.042, 5.596], [6.343, 10.083, 11.958], [7.546, 2.526, 9.397], [8.446, 2.702, 10.715], [3.444, 7.505, 10.15], [5.397, 5.353, 11.389], [8.178, 8.204, 5.86], [5.952, 10.445, 10.428], [1.36, 10.481, 8.064], [1.685, 6.778, 5.666], [3.123, 2.652, 10.445], [6.659, 9.324, 9.497], [1.593, 9.714, 14.439], [8.206, 0.493, 6.149], [6.148, 6.028, 7.596], [2.106, 3.046, 16.96], [6.993, 0.261, 7.244], [3.672, 3.143, 17.422], [3.323, 9.008, 10.747], [1.627, 2.932, 8.193], [8.802, 3.104, 6.672], [10.019, 9.161, 9.789], [5.395, 8.51, 7.177], [6.852, 3.969, 9.098], [8.9, 10.287, 11.856], [4.732, 5.42, 9.888], [9.749, 0.4, 6.664], [2.838, 5.842, 6.319], [1.864, 3.422, 9.745], [8.375, 6.152, 10.734], [6.996, 5.644, 11.379], [6.639, 9.308, 7.913], [1.596, 1.596, 5.973], [9.692, 3.496, 11.354], [2.412, 4.269, 6.034], [4.386, 10.12, 10.195], [6.45, 1.388, 9.834], [9.667, 7.594, 5.67], [8.064, 9.692, 5.154], [3.297, 6.037, 9.482], [0.899, 9.18, 8.914], [7.376, 5.182, 8.164], [8.339, 6.086, 9.111], [10.406, 7.647, 14.97], [2.13, 5.02, 9.997], [4.488, 6.482, 22.034], [4.158, 8.231, 23.845], [3.01, 9.981, 23.419], [6.967, 4.732, 23.799], [6.144, 3.565, 17.789], [9.411, 8.234, 23.842], [7.01, 9.985, 21.839], [0.55, 4.678, 20.038], [0.346, 1.232, 22.313], [3.054, 10.394, 18.182], [5.603, 4.731, 22.32], [8.066, 9.507, 14.127], [3.013, 2.981, 23.417], [1.715, 4.737, 23.795], [5.837, 4.755, 20.224], [7.016, 6.476, 21.837], [5.297, 3.314, 14.984], [6.927, 10.066, 19.767], [4.486, 2.982, 22.026], [4.484, 9.984, 22.034], [9.737, 6.485, 22.029], [1.713, 1.232, 23.785], [9.41, 4.737, 23.846], [1.729, 9.87, 19.581], [1.02, 6.77, 18.064], [8.266, 6.482, 23.422], [5.601, 1.234, 22.324], [9.408, 1.227, 23.841], [8.264, 2.983, 23.427], [5.784, 9.644, 18.139], [1.76, 2.986, 21.833], [4.867, 3.141, 19.382], [1.163, 3.186, 13.763], [7.016, 2.982, 21.841], [5.821, 1.343, 20.084], [9.736, 2.986, 22.037], [3.288, 1.9, 19.896], [1.308, 6.195, 15.807], [9.73, 9.982, 22.024], [6.969, 8.231, 23.791], [10.062, 4.688, 18.198], [1.76, 9.979, 21.832], [1.765, 6.481, 21.832], [9.639, 7.884, 18.254], [6.938, 6.481, 19.744], [4.155, 1.236, 23.845], [4.439, 10.297, 16.71], [3.012, 6.481, 23.42], [3.088, 4.494, 19.693], [5.078, 4.814, 16.367], [2.005, 6.311, 19.761], [8.38, 8.543, 16.82], [8.157, 3.823, 15.487], [1.839, 2.44, 15.508], [0.351, 4.736, 22.318], [5.755, 8.192, 20.209], [1.717, 8.234, 23.789], [0.689, 1.15, 20.172], [0.603, 8.138, 20.166], [8.264, 9.981, 23.421], [6.966, 1.236, 23.8], [7.576, 2.548, 16.73], [8.746, 5.97, 19.079], [4.157, 4.727, 23.84], [0.35, 8.235, 22.314], [5.598, 8.233, 22.321], [6.193, 6.01, 15.31], [8.157, 8.357, 19.535], [8.779, 0.811, 16.692], [1.33, 4.486, 17.093], [1.582, 1.359, 12.842], [3.949, 0.556, 14.896], [8.559, 5.878, 14.712], [3.386, 5.7, 15.893], [0.174, 9.804, 18.216], [5.863, 9.157, 15.486], [4.48, 7.472, 14.309], [9.07, 2.975, 18.102], [1.866, 2.847, 19.901], [1.17, 2.304, 18.113], [8.53, 0.648, 19.346], [3.34, 9.224, 12.364], [9.827, 1.047, 18.247], [7.509, 9.783, 15.86], [0.495, 3.079, 10.504], [4.657, 8.046, 18.444], [3.894, 8.338, 16.82], [7.123, 1.359, 13.577], [0.489, 4.933, 14.575], [2.742, 0.225, 13.412], [2.136, 7.22, 14.135], [9.646, 6.034, 16.744], [3.154, 7.96, 19.542], [5.558, 6.468, 18.163], [5.43, 1.716, 14.299]]}, "structure_after_r2SCAN": {"cell_angstrom": [10.5, 10.5, 29.0], "elements": "O Si Si O O Si Si O O Si O O O O O O Si Si O O O O O Si O O O O O Si O O Si Si Si O O O O O Si O Si O O Si O Si O O O O O O Si Si Si O Si O Si O O O O O Si Si Si O O O O O Hf O O O O O Hf O Hf O Hf O O O O Hf O O O O O Hf O Hf Hf O Hf O O Hf Hf O O O O Hf O O Hf O O Hf Hf O Hf Hf O Hf Hf O O O Hf O O O O Hf O Hf O O Hf Hf O O O O O O Pr O O O Pr O Ti O O O Ti Ti O Ti O O O Ti O O O O Ti", "tags": "10001001011011011111001100001111101001110010110010011001110010110010011122221221212122121122222112222121121211221221121211111121211221122211111111111111111111111111111", "positions_angstrom": [[9.697, 3.054, 12.888], [0.858, 0.258, 6.541], [0.683, 7.931, 6.193], [0.767, 7.976, 7.824], [5.847, 0.502, 16.202], [5.648, 7.048, 6.448], [1.409, 3.101, 6.606], [4.677, 6.194, 12.26], [6.904, 7.275, 5.396], [3.792, 2.827, 11.913], [0.312, 8.268, 12.312], [8.52, 2.298, 8.069], [5.195, 3.628, 11.741], [4.25, 1.452, 12.707], [2.857, 6.079, 7.913], [2.746, 3.66, 12.827], [0.791, 8.048, 13.862], [7.618, 10.184, 12.937], [8.568, 7.586, 11.286], [1.91, 9.274, 10.141], [10.346, 3.455, 6.348], [1.143, 9.414, 5.659], [9.467, 5.083, 11.304], [9.634, 8.821, 11.333], [4.306, 6.373, 5.792], [8.108, 4.556, 6.847], [7.948, 8.412, 7.48], [8.141, 2.042, 5.596], [6.345, 10.096, 11.925], [7.513, 2.507, 9.367], [8.422, 2.643, 10.679], [3.521, 7.444, 10.098], [5.377, 5.183, 11.282], [8.178, 8.204, 5.86], [5.928, 10.442, 10.405], [1.36, 10.481, 8.064], [1.685, 6.778, 5.666], [3.095, 2.562, 10.448], [6.655, 9.321, 9.495], [1.35, 9.488, 14.374], [8.206, 0.493, 6.149], [6.148, 6.028, 7.596], [1.807, 2.727, 16.848], [6.993, 0.261, 7.244], [3.384, 2.703, 17.284], [3.339, 8.919, 10.732], [1.627, 2.932, 8.193], [8.802, 3.104, 6.672], [10.018, 9.175, 9.799], [5.395, 8.51, 7.177], [6.852, 3.969, 9.098], [8.938, 10.148, 11.993], [4.719, 5.268, 9.786], [9.749, 0.4, 6.664], [2.838, 5.842, 6.319], [1.86, 3.38, 9.757], [8.338, 6.098, 10.725], [6.968, 5.537, 11.347], [6.639, 9.308, 7.913], [1.596, 1.596, 5.973], [9.635, 3.448, 11.34], [2.412, 4.269, 6.034], [4.367, 10.081, 10.22], [6.397, 1.384, 9.79], [9.667, 7.594, 5.67], [8.064, 9.692, 5.154], [3.307, 5.974, 9.462], [0.899, 9.18, 8.914], [7.376, 5.182, 8.164], [8.351, 6.06, 9.107], [10.216, 7.314, 14.831], [2.134, 4.976, 10.006], [4.031, 5.808, 21.811], [3.7, 7.557, 23.622], [2.552, 9.307, 23.196], [6.509, 4.058, 23.576], [5.879, 2.98, 17.704], [8.954, 7.56, 23.619], [6.552, 9.311, 21.616], [0.087, 4.112, 19.759], [-0.112, 0.558, 22.09], [2.684, 9.722, 18.028], [5.145, 4.057, 22.098], [7.819, 8.964, 14.003], [2.555, 2.307, 23.194], [1.257, 4.063, 23.572], [5.388, 4.12, 20.029], [6.558, 5.802, 21.614], [5.522, 2.833, 15.062], [6.494, 9.356, 19.575], [4.028, 2.308, 21.803], [4.027, 9.31, 21.812], [9.279, 5.811, 21.806], [1.256, 0.558, 23.562], [8.953, 4.063, 23.623], [1.33, 9.148, 19.348], [0.942, 6.61, 17.791], [7.808, 5.808, 23.199], [5.143, 0.56, 22.101], [8.951, 0.553, 23.618], [7.806, 2.309, 23.204], [5.359, 8.979, 17.958], [1.303, 2.312, 21.61], [4.509, 2.484, 19.202], [1.079, 2.989, 13.636], [6.558, 2.308, 21.618], [5.394, 0.651, 19.862], [9.279, 2.312, 21.814], [2.858, 1.301, 19.629], [1.202, 5.943, 15.803], [9.272, 9.308, 21.801], [6.512, 7.557, 23.568], [9.557, 3.965, 17.811], [1.303, 9.305, 21.609], [1.307, 5.807, 21.61], [9.301, 7.307, 18.041], [6.552, 5.813, 19.526], [3.697, 0.562, 23.622], [4.082, 9.744, 16.544], [2.555, 5.807, 23.197], [2.658, 3.878, 19.565], [4.902, 4.384, 16.358], [1.518, 5.67, 19.504], [7.962, 8.033, 16.657], [8.451, 3.483, 15.982], [1.565, 2.19, 15.368], [-0.106, 4.062, 22.095], [5.341, 7.526, 20.005], [1.259, 7.56, 23.566], [0.252, 0.508, 19.89], [0.111, 7.43, 19.954], [7.806, 9.307, 23.198], [6.509, 0.562, 23.577], [7.295, 2.002, 16.623], [8.272, 5.201, 18.756], [3.699, 4.053, 23.617], [-0.108, 7.561, 22.091], [5.141, 7.559, 22.098], [6.084, 5.476, 15.254], [7.726, 7.622, 19.306], [8.399, 0.25, 16.607], [1.092, 4.194, 17.087], [1.487, 1.178, 12.716], [3.677, 0.342, 14.874], [8.538, 5.415, 14.625], [3.226, 5.194, 15.731], [-0.22, 9.198, 18.022], [5.485, 8.766, 15.242], [4.351, 6.937, 14.29], [8.588, 2.224, 18.231], [1.476, 2.31, 19.691], [0.757, 1.954, 17.883], [8.156, -0.139, 19.314], [3.294, 9.063, 12.356], [9.422, 0.446, 18.293], [7.204, 9.328, 15.72], [0.504, 3.063, 10.578], [4.189, 7.461, 18.302], [3.523, 7.752, 16.622], [7.141, 0.939, 13.898], [0.382, 4.671, 14.544], [2.541, -0.027, 13.383], [2.016, 7.001, 14.131], [9.504, 5.73, 16.663], [2.761, 7.36, 19.484], [5.117, 5.852, 17.976], [5.306, 1.278, 14.322]]}, "notes_on_the_results": {"known_limit": "Where our DFT code holds a lanthanide's 4f shell in the core, it uses pslibrary's PAW files with an added f projector. That projector was set by agreement with VASP, so a repeat in VASP isn't wholly independent. "}, "run_times": ["melt and quench of 2 cells with the learned potential PET-MAD, 64 runs (167 atoms): 2,218 to 6,392 s each on 4 vCPUs (AMD EPYC, Intel Xeon).", "r²SCAN relaxation in our DFT code, 128 runs (167 atoms): 130 to 1,013 s each on 16 vCPUs (AMD EPYC, Intel Xeon).", "HSE06 single point in our DFT code, 4 runs (167 atoms): 500 to 757 s each on 16 vCPUs (AMD EPYC)."]}